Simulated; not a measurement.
{"formula": "ScAg2", "space_group": "I4/mmm", "property": "relaxed structure and ground state", "method": {"name": "PBEsol", "program": "dft", "in_general": "The crystal is relaxed with density functional theory in a plane-wave PAW code, using PBEsol, a GGA functional, with spin. DFT starts from a learned potential's guess (PET-MAD or PET-OMat) where that lies near the starting structure, and from the starting structure too where the guess goes far. A few collinear magnetic orders are tried wherever a moment survives, and the relaxation keeps the starting symmetry unless such an order lowers it. All this is at 0 K, for perfectly ordered crystals, without zero-point energy, spin–orbit coupling, a Hubbard U or long-range dispersion forces."}, "values": {"volume_Å3_per_atom": 18.01, "density_g_per_cm3": 8.01, "formation_energy_eV_per_atom": -0.342, "band_gap_eV": 0.0, "magnetic_order": "none"}, "structure": {"cell": {"a": 3.504, "c": 8.805}, "sites": [["Sc", "2a", 0, 0, 0], ["Ag", "4e", 0, 0, 0.3332]], "relaxed_in": "PBEsol", "starting_structure": "a calculated one from the Materials Project", "before_relaxation": {"space_group": "I4/mmm", "cell": {"a": 3.538, "c": 8.926}, "sites": [["Sc", "2a", 0, 0, 0], ["Ag", "4e", 0, 0, 0.3334]]}}, "notes_on_the_results": {"notes": ["Relaxed ScAg₂: space group I4/mmm, 3 atoms in the primitive cell, 18.01 Å³ per atom, 8.01 g/cm³", "Neighbours: Sc has 10 Ag (8 at 2.88 and 2 at 2.93 Å) and 4 Sc at 3.50 Å. Ag has 5 Ag (4 at 2.88 and 1 at 2.94 Å) and 5 Sc (4 at 2.88 and 1 at 2.93 Å).", "Formation energy: −0.342 eV per atom, from hcp Sc (space group P6_3/mmc) and fcc Ag (space group Fm-3m).", "Magnetism: no moments. No lower state came from starting with parallel spins.", "Band gap (PBEsol): none, so it is a metal. The density of states at the Fermi level, averaged over about 0.1 eV, is 0.39 per eV per atom."]}, "run_times": {"this_calculation": ["PBEsol single point, 4 runs (3 atoms): from 4 s (576 k-points, light settings) to 7 s (147 k-points, spin-polarised) on 4 vCPUs (Intel Xeon), summing to 22 s.", "PBEsol relaxation, 2 runs (3 atoms, 6 steps): 11 s (864 k-points) and 15 s (4,000 k-points) on 4 vCPUs (Intel Xeon).", "PBEsol single point with band energies (3 atoms, 864 k-points, bands at 348 k-points): 15 s on 4 vCPUs (Intel Xeon).", "Together these used 4.2 vCPU-minutes."]}}